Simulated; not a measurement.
{"formula": "RbCaCuCl4", "space_group": "P2_1/m", "property": "refractive index and optical absorption", "method": {"name": "r²SCAN+rVV10 by independent particles, moved to HSE06's gap, without excitons, local fields, phonons or spin–orbit coupling", "program": "dft", "known_error": "In our tests on 54 crystals with direct gaps over 1.2 eV, it missed the refractive index measured below the gap by 3% on average, while Abbe numbers were about a quarter too high, and absorption near the edge was often only half the measured."}, "notes": ["The onsets rest on HSE06's gap, which is too narrow in such halides, and leave out excitons, which lower a real edge and so take back part of that error. In our tests on five, that gap lay from 1.5 eV under the measured edge of absorption to 0.3 above it.", "The remaining notes are on the crystal's structure and ground state.", "r²SCAN binds monovalent Cu in halides too weakly against divalent Cu and the metal, by 0.3 to 0.5 eV for each Cu atom in our tests against measurement. So it makes the real CuCl, CuBr and CuI unstable, and halides with less Cu too stable.", "r²SCAN+rVV10 puts Cu's and Ag's filled d levels too high, so such a compound's gap is typically 1 to 2 eV too narrow, and can close."], "structure": {"cell": {"a": 6.328, "b": 6.775, "c": 8.807, "beta": 110.3}, "sites": [["Rb", "2e", 0.2328, 0.25, 0.0537], ["Ca", "2e", 0.2266, 0.25, 0.5546], ["Cu", "2e", 0.7749, 0.25, 0.677], ["Cl", "2e", 0.5431, 0.25, 0.4143], ["Cl", "2e", 0.5882, 0.25, 0.8532], ["Cl", "4f", 0.0282, 0.5087, 0.7095]], "relaxed_in": "r²SCAN+rVV10", "starting_structure": "a calculated one from the Alexandria database"}, "values": {"refractive_index_at_long_wavelengths": 1.72, "electronic_permittivity": 2.97, "refractive_index_at_589_nm": 1.75, "refractive_index_at_589_nm_by_polarisation": {"along b": 1.73, "at 41° from c": 1.75, "at 20° from a": 1.77}, "birefringence_at_long_wavelengths": 0.043, "birefringence_at_589_nm": 0.047, "abbe_number": 42, "onset_of_direct_absorption_at_1_per_μm_eV": 4.86, "onset_above_band_gap_eV": 0.42, "onset_of_direct_absorption_at_10_per_μm_eV": 5.82, "direct_absorption_at_589_nm_per_μm": 0, "efficiency_of_an_ideal_solar_cell_0.5_μm_thick_by_direct_absorption_percent": 0.0}, "ground_state": {"method": "r²SCAN+rVV10", "program": "dft", "energy_above_hull_meV_per_atom": 38, "magnetic_order": "none"}, "notes_on_the_results": {"notes": ["Every transition is moved up by 1.35 eV, which makes the least direct gap 4.54 eV, as in HSE06. The band gap in HSE06 is 4.45 eV, and without phonons nothing is absorbed between the two.", "The transition across r²SCAN+rVV10's least direct gap, at Γ, is forbidden or nearly so: its Kane energy 2|p|²/m is under 0.01 eV. The first transition at that point whose mean Kane energy is 1 eV or more lies 2.70 eV higher.", "Direct absorption that is under 1 per μm, but can still matter in a thick piece, begins at the least direct gap of 4.54 eV.", "Some polarisation reaches 1 per μm at 4.82 eV, and at 5.19 eV all of them do, a spread of 0.37 eV. The first polarisation lies nearly perpendicular to the ab plane and the last nearly perpendicular to the bc plane, 71° apart.", "Up to 12 eV, the mean ε₂, smoothed by 0.1 eV, has peaks of 1.7 at 6.1 eV and 4.7 at 10.0 eV."]}, "run_times": {"this_property": ["HSE06 single point with band energies (14 atoms, 20 k-points, bands at 6 k-points): 26 s on 16 vCPUs (Intel Xeon).", "r²SCAN+rVV10 single point with independent-particle optics (14 atoms, 48 k-points, 24-point k-mesh for the optics, 141 bands, k·p interpolation between the k-points): 2.6 min on 4 vCPUs (Intel Xeon).", "r²SCAN+rVV10 single point with independent-particle optics (14 atoms, 48 k-points, 1 k-point for the optics, 39 empty bands): 91 s on 4 vCPUs (Intel Xeon).", "Together these used 23 vCPU-minutes."]}}